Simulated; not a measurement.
{"formula": "RaYF5", "space_group": "C2/c", "property": "relaxed structure and formation energy", "method": {"name": "r²SCAN", "program": "dft", "known_error": "On oxides and halides in our tests, it missed measured formation enthalpies by 0.07 eV per atom and volumes by 1% on average."}, "notes": ["A learned potential took the relaxation's first steps, and DFT finished it. No distortion of lower symmetry was looked for, except any that an order of spins or orbitals brings, so the crystal may be unstable against one.", "The values with spin–orbit coupling rest on a further run, with no atom moved. All the others leave it out.", "The hull is built from a list of measured and predicted phases of these elements, in the same method. Most of those were relaxed by a learned potential and then loosely by DFT, which in a few left the potential's cell as it was.", "In our tests the cohesive energies of 22 transition metals missed by 0.4 eV per atom on average, and a compound carries its elements' errors in proportion.", "A label such as F1 counts that element's sites, in the structure's order.", "The formation energy is relative to bcc Ra, hcp Y (ferromagnetic in r²SCAN, unlike the real metal; the moments lower that metal by about 40 meV per Y atom) and F₂ molecules.", "Nearly all the compounds of Ra from which the hull is built are copies of like elements' compounds, so a missing competing phase is likelier than usual.", "Radium has no stable isotope, so this crystal is radioactive.", "The gap of a halide in r²SCAN is typically 25 to 35% too narrow, by our tests."], "structure": {"cell": {"a": 4.498, "b": 16.413, "c": 5.966, "beta": 92.36}, "sites": [["Ra", "4e", 0, 0.1709, 0.25], ["Y", "4e", 0, 0.4275, 0.25], ["F", "4e", 0, 0.885, 0.25], ["F", "8f", 0.0123, 0.3192, 0.0167], ["F", "8f", 0.2232, 0.4672, 0.5888]], "relaxed_in": "r²SCAN", "before_relaxation": {"source": "a guess, made by putting other elements into another crystal's structure, with its cell estimated from like compounds, by learned potentials and a fit to DFT's volumes", "space_group": "C2/c", "cell": {"a": 4.496, "b": 16.47, "c": 6.025, "beta": 92.2}, "sites": [["Ra", "4e", 0, 0.1712, 0.25], ["Y", "4e", 0, 0.4294, 0.25], ["F", "4e", 0, 0.8863, 0.25], ["F", "8f", 0.012, 0.3207, 0.0191], ["F", "8f", 0.2258, 0.4688, 0.5834]]}}, "values": {"formation_energy_eV_per_atom": -4.338, "energy_above_hull_meV_per_atom": 7, "cohesive_energy_eV_per_atom": 5.76, "band_gap_eV": 7.82, "gap_is_direct": true, "least_direct_gap_eV": 7.82, "density_g_per_cm3": 6.19, "volume_Å3_per_atom": 15.72, "magnetic_order": "none", "formation_energy_with_spin_orbit_eV_per_atom": -4.337, "band_gap_with_spin_orbit_eV": 7.78, "least_direct_gap_with_spin_orbit_eV": 7.78, "dimensions_of_bonding": 3, "is_polar": false, "nearest_neighbours_Å": {"Y–F": 2.24, "Ra–F": 2.74}, "neighbours": {"Ra": "10 F at 2.74 to 3.12 Å", "Y": "8 F at 2.24 to 2.35 Å [YF₈ square antiprism]", "F1": "2 Y at 2.35 Å (146° apart) and 2 Ra at 3.12 Å", "F2": "1 Y at 2.26 Å and 3 Ra (1 at 2.75, 1 at 2.77 and 1 at 2.81 Å)", "F3": "2 Y at 2.24 and 2.31 Å (114° apart) and 1 Ra at 2.74 Å"}, "shortest_distances_of_other_pairs_Å": {"Y–Y": 3.82}, "lowest_mixture_of_other_formulas": [{"formula": "Ra4Y3F17", "space_group": "P1", "share_of_atoms": 0.686, "formation_energy_eV_per_atom": -4.315, "structure_is_by_analogy": true}, {"formula": "RaY2F8", "space_group": "C2/m", "share_of_atoms": 0.314, "formation_energy_eV_per_atom": -4.411, "structure_is_by_analogy": true}], "energy_above_that_mixture_meV_per_atom": 7}, "notes_on_the_results": {"notes": ["Through its 10 F, Ra shares faces with 2 Y, edges with 6 Ra and 3 Y, and corners with 2 Ra and 2 Y. Through its 8 F, Y shares faces with 2 Ra, edges with 3 Ra and 2 Y, and corners with 2 Ra and 2 Y.", "Another structure of this formula, one built by analogy with a form of BaYF₅, in space group P4/mmm, lies 24 meV per atom above the crystal.", "The relaxed crystal is itself among the listed phases, one built by analogy with a form of BaYF₅.", "No moments survive from a start with parallel spins.", "The band gap is direct, at Γ."]}, "run_times": {"relaxation_and_ground_state": ["The learned potential PET-MAD, first guess at the structure, which DFT may not use (14 atoms): 12 s on 4 vCPUs (AMD EPYC).", "r²SCAN single point, 2 runs (14 atoms): 22 s (36 k-points) and 59 s (40 k-points, spin-polarised) on 4 vCPUs (Intel Xeon).", "r²SCAN single point (14 atoms, 200 k-points): 17 s on 16 vCPUs (Intel Xeon).", "r²SCAN relaxation (14 atoms, 40 k-points, 10 steps): 2.8 min on 4 vCPUs (Intel Xeon).", "r²SCAN single point with band energies (14 atoms, 40 k-points, bands at 120 k-points): 8 s on 16 vCPUs (AMD EPYC).", "r²SCAN single point with band energies (14 atoms, 40 k-points, bands at 5 k-points): 24 s on 4 vCPUs (Intel Xeon).", "r²SCAN+SOC single point with band energies (14 atoms, 36 k-points, bands at 10 k-points): 40 s on 16 vCPUs (Intel Xeon).", "Together these used 36 vCPU-minutes."]}}